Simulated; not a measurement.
{"formula": "V6CrFe", "space_group": "Cmmm", "property": "Bader charges", "method": {"name": "r²SCAN, with Bader's analysis of the density", "program": "our DFT code", "known_error": "In our tests on over 100 crystals, our DFT code's and VASP's mean charges of an element differed by 0.01 e in the median, and by about 0.3 e at most, in perchlorates, where our DFT code's match a calculation with all the electrons."}, "notes": ["Sites are numbered by element in the order of the structure's list, and are given only where an element's atoms differ by 0.05 e or more.", "A Bader charge is not an oxidation state: in a salt it's usually smaller, and in an alloy it also counts how the atoms share the space.", "Our own script averages the atoms' charges, and gives any maximum of the density on a bond between two like atoms of a non-metal or metalloid to those atoms.", "Electrons between the atoms, as in an electride, count as an atom's unless the density has a maximum there.", "The remaining notes are on the crystal's structure and ground state.", "r²SCAN puts the magnetic metals Cr, Fe and Co too low in energy beside many of their compounds, so one that has been made can seem unstable, most of all where that element is among its competing phases.", "r²SCAN can give a metal moments that are too large, or that the real one lacks, and can choose the wrong order."], "structure": {"cell": {"a": 5.859, "b": 8.082, "c": 4.293}, "sites": [["V", "4e", 0.25, 0.25, 0], ["V", "4h", 0.2503, 0, 0.5], ["V", "4j", 0, 0.2481, 0.5], ["Cr", "2a", 0, 0, 0], ["Fe", "2b", 0.5, 0, 0]], "relaxed_in": "r²SCAN", "starting_structure": "a calculated one from the Alexandria database"}, "values": {"mean_charges_e": {"V": 0.28, "Cr": -0.5, "Fe": -1.21}, "charges_of_unlike_sites_e": {"V1": 0.39, "V2": 0.33, "V3": 0.13}, "mean_basin_volumes_Å3": {"V": 12.0, "Cr": 14.1, "Fe": 15.8}}, "ground_state": {"method": "r²SCAN", "program": "our DFT code", "energy_above_hull_meV_per_atom": 20, "magnetic_order": "antiferromagnetic"}, "run_times": {"this_property": ["Our DFT code, r²SCAN single point with Bader charges (16 atoms, 420 k-points, spin-polarised): 46 s on 16 vCPUs (AMD EPYC)."]}}